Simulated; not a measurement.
{"formula": "RbNiCr2O8", "space_group": "P-3", "property": "relaxed structure and formation energy", "method": {"name": "r²SCAN+U (U = 2.4 eV on Ni and 1 eV on Cr)", "program": "dft", "known_error": "On oxides and halides with a U in our tests, it missed measured formation enthalpies by 0.03 eV per atom and volumes by 1% on average. Its competing phases and elements may have used any of our builds. Put on one zero, their energies agreed within 0.13 meV per atom in nine of ten, but about one magnetic run in fifty ended in another state."}, "notes": ["The hull is built from a list of measured and predicted phases of these elements, in the same method. Most of those were relaxed by a learned potential and then loosely by DFT, which in a few left the potential's cell as it was.", "The energies of the metals with a U, and of O₂, F₂ and Cl₂, each have a shift that is fitted to measured formation enthalpies.", "A label such as O1 counts that element's sites, in the structure's order.", "The formation energy is relative to bcc Rb, Ni's fitted energy, Cr's fitted energy and O₂'s fitted energy.", "Our list of phases has no other structure of this formula, so none was compared.", "In our tests on oxides, the gap in r²SCAN with a U missed measured ones by 0.5 eV on average, and was about as often too wide as too narrow.", "r²SCAN+U can choose the wrong magnetic order, or give one to a crystal that really has none."], "caution": "Some of these results are doubtful; see the notes after them.", "structure": {"cell": {"a": 5.053, "c": 7.911}, "sites": [["Rb", "1a", 0, 0, 0], ["Ni", "1b", 0, 0, 0.5], ["Cr", "2d", "1/3", "2/3", 0.2921], ["O", "2d", "1/3", "2/3", 0.0892], ["O", "6g", 0.0515, 0.3299, 0.3549]], "relaxed_in": "r²SCAN+U (U = 2.4 eV on Ni and 1 eV on Cr)", "before_relaxation": {"source": "a calculated one from the Alexandria database", "space_group": "P-3", "cell": {"a": 5.324, "c": 7.985}, "sites": [["Rb", "1a", 0, 0, 0], ["Ni", "1b", 0, 0, 0.5], ["Cr", "2d", "1/3", "2/3", 0.2856], ["O", "2d", "1/3", "2/3", 0.0801], ["O", "6g", 0.082, 0.335, 0.3489]]}}, "values": {"formation_energy_eV_per_atom": -1.599, "energy_above_hull_meV_per_atom": 72, "band_gap_eV": 0.69, "gap_is_direct": false, "least_direct_gap_eV": 0.74, "density_g_per_cm3": 3.57, "volume_Å3_per_atom": 14.58, "magnetic_order": "ferromagnetic", "kind_of_order_is_decided_in_this_method": false, "net_moment_μB_per_formula_unit": 1.0, "dimensions_of_bonding": 3, "is_polar": false, "nearest_neighbours_Å": {"Cr–O": 1.6, "Ni–O": 1.93, "Rb–O": 3.0}, "neighbours": {"Rb": "12 O (6 at 3.00 and 6 at 3.21 Å)", "Ni": "6 O at 1.93 Å [NiO₆ octahedron]", "Cr": "4 O (1 at 1.60 and 3 at 1.66 Å) [CrO₄ tetrahedron]", "O1": "1 Cr at 1.60 Å and 3 Rb at 3.00 Å", "O2": "1 Cr at 1.66 Å, 1 Ni at 1.93 Å (Cr–O–Ni 138°) and 1 Rb at 3.21 Å"}, "shortest_distances_of_other_pairs_Å": {"Ni–Cr": 3.35, "Rb–Cr": 3.72, "Rb–Ni": 3.96}, "lowest_mixture_of_other_formulas": [{"formula": "NiCrO4", "space_group": "Cmcm", "share_of_atoms": 0.5, "formation_energy_eV_per_atom": -1.564, "structure_is_from": "the Materials Project"}, {"formula": "Rb2Cr2O7", "space_group": "C2/c", "share_of_atoms": 0.458, "formation_energy_eV_per_atom": -1.94, "structure_is_from": "the Materials Project"}, {"formula": "O2", "share_of_atoms": 0.042}], "energy_above_that_mixture_meV_per_atom": 72}, "notes_on_the_results": {"notes": ["DFT reaches this structure both by itself and after a learned potential has taken the relaxation's first steps. No distortion of lower symmetry was looked for, except any that an order of spins or orbitals brings, so the crystal may be unstable against one.", "Another state ties with parallel spins, which are shown by convention.", "Through its 6 O, Ni shares corners with 6 Cr. Through its 4 O, Cr shares corners with 3 Ni. That count leaves out Rb.", "The magnetic order is undecided, since the lowest states are too close to rank with confidence.", "A distortion to a lower symmetry strains the crystal by up to 2.4% and shifts atoms by up to 0.09 Å, which is averaged out in the structure that is given. Before that averaging, Ni has 6 O (4 at 1.87 and 2 at 2.06 Å).", "Occupations of the d shells' natural orbitals, out of 1 for each spin, with U = 1 eV on Cr and 2.4 eV on Ni: Ni, majority 0.99 × 3, 0.98, 0.62 and minority 0.99 × 3, 0.33, 0.21; Cr, majority 0.45 × 3, 0.44, 0.42 and minority 0.44 × 2, 0.43, 0.41, 0.40.", "The electrons with a U may settle in several states, and this is the lowest that a search found in this cell.", "The band gap is indirect, from A to a point near k = (0.18, 0.09, 0.13). Both edges of the gap belong to the majority spin. The least direct gap within one spin lies at L. Here k is in the reciprocal axes of the conventional cell."]}, "run_times": {"relaxation_and_ground_state": ["The learned potential PET-OMat, first guess at the structure, which DFT may not use (12 atoms): 14 s on 4 vCPUs (AMD EPYC).", "r²SCAN+U single point, 18 runs (12 atoms): from 11 s (150 k-points, light settings) to 42 s (192 k-points, spin-polarised, light settings) on 4 vCPUs (Intel Xeon), summing to 7.3 min.", "r²SCAN+U single point, 35 runs (spin-polarised): from 6 s (12 atoms, 75 k-points, light settings) to 1.7 min (24 atoms, 120 k-points) on 16 vCPUs, summing to 14 min.", "r²SCAN+U search for the lowest filling of the orbitals, 4 runs (12 atoms, 18 k-points, spin-polarised, light settings): 30 s to 3.6 min each on 4 vCPUs (Intel Xeon), summing to 9.8 min.", "r²SCAN+U relaxation, 6 runs (spin-polarised): from 17 s (12 atoms, 81 k-points, 9 steps) to 2.7 min (12 atoms, 256 k-points, 13 steps) on 16 vCPUs, summing to 5.8 min.", "r²SCAN+U single point with band energies, 3 runs (12 atoms, 256 k-points, spin-polarised): from 35 s (bands at 30 k-points) to 46 s (bands at 414 k-points) on 16 vCPUs (Intel Xeon), summing to 1.9 min.", "Together these used 7.0 vCPU-hours."]}}